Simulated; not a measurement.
{"formula": "CsGeI3", "space_group": "R3m", "property": "an insulator's gap by self-consistent GW, the same whatever the starting functional", "method": {"name": "QSGW, starting from the crystal as relaxed in r²SCAN+rVV10", "program": "VASP 6.6.1; our DFT code", "as_run": ["QSGW, by VASP on top of our DFT code's G₀W₀, on the structure that r²SCAN+rVV10 relaxed in our DFT code, without spin–orbit coupling or phonons. Starting from HSE06, the levels and orbitals are iterated in both G and the screening."], "by_quantity": ["band gap, least direct gap: QSGW"], "in_general": "Quasiparticle self-consistent GW iterates the levels and orbitals until they reproduce themselves, so it doesn't depend on the starting functional. Its screening lacks the attraction between electrons and holes and is too weak, so its gaps were 0.55 eV wider than measured ones on average over 154 crystals (Großmann and colleagues, 2025). Spin–orbit coupling and phonons, which both narrow gaps, are left out. Our DFT code calculates the first step and VASP the further cycles. Our own scripts extrapolate the first step in plane waves and k-points, add the cycles' change, corrected for their coarse mesh, and interpolate onto denser bands."}, "notes": ["QSGW, by VASP on top of our DFT code's G₀W₀, on the structure that r²SCAN+rVV10 relaxed in our DFT code, without spin–orbit coupling or phonons. Starting from HSE06, the levels and orbitals are iterated in both G and the screening.", "Spin–orbit coupling on I can narrow the gap by tenths of an eV or more where its p or d states form a band edge, above all a degenerate one."], "values": {"band_gap_by_QSGW_in_eV": 1.71, "least_direct_gap_by_QSGW_in_eV": 1.71}, "structure": {"cell": {"a": 8.322, "c": 10.51}, "sites": [["Cs", "3a", 0, 0, 0], ["Ge", "3a", 0, 0, 0.4682], ["I", "9b", 0.1657, 0.8343, 0.3367]], "relaxed_in": "r²SCAN+rVV10", "starting_structure": "a measured one from the Crystallography Open Database"}, "notes_on_the_results": {"notes": ["Band gap by QSGW: 1.71 eV, direct, at the zone-boundary point k = (0, 0, 1.5). Here k is in the reciprocal axes of the conventional cell.", "Between the two edge states HSE06 gives a gap of 1.09 eV, one step of GW from it gives 1.52 and QSGW gives 1.71."], "on_the_method": {"caveats": ["The numerical error is about ±0.10 eV, its largest part from the first step's extrapolations."], "uncertainty_of_the_calculation": {"band gap": "0.1 eV"}}}, "run_times": {"this_calculation": ["Our DFT code, G₀W₀@HSE06 quasiparticle energies with their ground state (5 atoms, 32 k-points, 514 bands, 100 eV screening cutoff): 76 min on 4 vCPUs (Intel Xeon).", "Our DFT code, G₀W₀@HSE06 quasiparticle energies with their ground state (5 atoms, 4×4×4 k-mesh, 514 bands, 100 eV screening cutoff): 5.9 min on 16 vCPUs (AMD EPYC).", "Our DFT code, G₀W₀@HSE06 quasiparticle energies with their ground state (5 atoms, 128 k-points, 514 bands, 100 eV screening cutoff): 38 min on 60 vCPUs (AMD EPYC).", "Our DFT code, G₀W₀@r²SCAN quasiparticle energies with their ground state, 4 runs (5 atoms, 2 k-points): from 32 s (514 bands, 100 eV screening cutoff) to 11 min (2,037 bands, 260 eV screening cutoff) on 4 vCPUs, summing to 16 min.", "Our DFT code, r²SCAN+rVV10 single point with band energies (5 atoms, 108 k-points, bands at 19 k-points): 21 s on 4 vCPUs (Intel Xeon)."]}}